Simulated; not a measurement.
{"formula": "Sc4PdZn2In", "space_group": "R-3m", "property": "orbital make-up of the electronic states", "method": {"name": "r²SCAN, with Löwdin's projections of the states", "program": "our DFT code", "known_error": "In our tests on 61 crystals, our DFT code and VASP agreed within 0.05 eV on a centre and 1 point on a share nine times in ten, but another choice of orbitals often changes a share by 10 to 60% of itself, and typically moves a centre by 0.1 eV, or by 0.3 for an early metal's d and 0.7 for a metal's p."}, "notes": ["Our DFT code projects the states on free atoms' orbitals, made orthogonal by Löwdin's method, and our own script averages over energy, so counts and shares are approximate.", "A shell's centre is the mean energy of the middle 80% of its filled states, over all its element's atoms, and its marks are the means around their 10% and 90% points. Its count includes its share of the bonds, so a formally empty shell has one too.", "In our tests against measurement (in arXiv:1505.05245 and arXiv:2007.11150), r²SCAN put the d states of Zn and Cd 1.6 to 3.2 eV too high.", "Energies are from the Fermi level, and states are counted down to −12 eV, or −17 for Sc 3d, Zn 3d, In 5s and In 5p. A shell may have gaps between its marks, so its centre is a mean and needn't be a level. Weight in a distant band can pull a mark far out, and the centre too.", "Densities of states are of both spins, and are converged to about 5%, except beside narrow peaks and in dips. Those at the Fermi level are averaged over about 0.1 eV, so beside a steep edge they take in its tail.", "The rest of the states lies in shells that aren't named, such as most elements' outer s, or in no orbital, as between the atoms. Most metals' empty p shells aren't projected on, so their neighbours' counts and shares take in part of that weight.", "The d shell of Sc is wide enough to take in part of the neighbours' states, so its weight in the filled states and at the Fermi level can be too high.", "These states are calculated without spin–orbit coupling, which would split In 5p."], "values": {"filled_shells": {"Sc 3d": {"electrons_per_atom": 2.0, "centre_eV": -1.79, "lower_mark_eV": -4.7, "upper_mark_eV": -0.2}, "Pd 4d": {"electrons_per_atom": 9.3, "centre_eV": -3.65, "lower_mark_eV": -4.1, "upper_mark_eV": -2.9}, "Zn 3d": {"electrons_per_atom": 9.9, "centre_eV": -7.34, "lower_mark_eV": -7.4, "upper_mark_eV": -7.3}, "In 5s": {"electrons_per_atom": 1.3, "centre_eV": -6.15, "lower_mark_eV": -7.8, "upper_mark_eV": -3.6}, "In 5p": {"electrons_per_atom": 3.0, "centre_eV": -2.43, "lower_mark_eV": -5.5, "upper_mark_eV": -0.9}}, "states_at_the_fermi_level_per_eV_per_atom": 0.58, "mean_states_per_eV_per_atom_in_ranges_from_the_fermi_level": {"−1.5 to 0 eV": 0.57, "−0.3 to 0 eV": 0.62, "0 to 0.3 eV": 0.55, "0 to 1.5 eV": 0.98}, "shares_at_the_fermi_level_percent": {"Sc 3d": 71, "In 5p": 5, "Pd 4d": 4, "Zn 3d": 1, "the rest": 19}, "states_at_the_fermi_level_per_eV_per_atom_of_its_element": {"Sc 3d": 0.82, "Pd 4d": 0.19, "Zn 3d": 0.013, "In 5s": 0.008, "In 5p": 0.23}}, "structure": {"cell": {"a": 4.79, "c": 23.322}, "sites": [["Sc", "6c", 0, 0, 0.1182], ["Sc", "6c", 0, 0, 0.37], ["Pd", "3a", 0, 0, 0], ["Zn", "6c", 0, 0, 0.247], ["In", "3b", 0, 0, 0.5]], "relaxed_in": "r²SCAN", "starting_structure": "a calculated one from the Alexandria database"}, "ground_state": {"method": "r²SCAN", "program": "our DFT code", "energy_above_hull_meV_per_atom": 26, "magnetic_order": "none"}, "notes_on_the_results": {"notes": ["Within 1.5 eV of the Fermi level the density of states, per eV and atom and averaged over about 0.1 eV, is highest (1.47) at +1.20 eV. Within 1.5 eV of the Fermi level it is lowest (0.44) at −1.05 eV."]}, "run_times": {"this_property": ["Our DFT code, r²SCAN single point with density of states (8 atoms, 9×9×9 k-mesh, 16×16×16 k-mesh for the density of states): 26 s on 16 vCPUs (AMD EPYC)."]}}